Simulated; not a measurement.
{"material": "amorphous SiO₂/largely crystalline HfO₂ with an oxide layer of 75% Cs and 25% Pb", "family": "dipole layers between amorphous silica and largely crystalline hafnia", "design": {"dopant": "Cs", "codopant": "Pb", "share": 25}, "added_cations_1e14_per_cm2": {"Cs": 5.44, "Pb": 1.81}, "method": "Learned potentials made this structure. NEP89 quenched the two films, and PET-MAD relaxed them, and then, with every mass set to 25 u, melted the middle of the stack at 5000 K, held it at 3200 K for 4.5 ps, cooled it to 1400 K in 9 ps and then to 100 K, and relaxed it. r²SCAN at 500 eV (PAW, Γ point, dipole correction) then relaxed it for up to 12 steps, towards 0.12 eV/Å. Atoms tagged 0 stayed where the potentials put them, and those tagged 2 moved as one body. The undoped stacks' and crystalline oxides' values were calculated beforehand in the DFT code, with the same PAW files. A threshold shift is the vacuum step of a blank, which is the same stack with a layer of HfO₂, less this stack's.", "check_against_measurements": "This method missed its check: for six elements, differences between mean shifts were 0.32 V off, where 0.25 was allowed and predicting no change gives 0.44. That supports a large change's direction, and not its size. The other quantities are unchecked. No measured shift was compared for Cs. No measured shift was compared for Pb.", "limits": "There is no silicon channel, gate metal or fixed charge, and the layer was put at the interface by hand. The potentials have no explicit long-range electrostatics. PET-MAD's energies favour large dipoles more than r²SCAN's do, so it probably exaggerates differences between layers. The slab's free faces can set its gap. The melt's height is fixed by an assumed volume for each oxide, which the added thickness mostly repeats.", "note": "This is one small glass. Its step scatters from glass to glass by 0.6 to 1.2 V, depending on the layer, so only the mean of many is a prediction. A state's shares are as the DFT code divides it among the atoms, and another division would give other shares.", "zero_of_the_shifts": "The blank only adds HfO₂ to HfO₂, which should shift nothing, yet its vacuum step lies 0.26 ± 0.05 V from that of the stack with no layer, for an unknown cause. So the zero of these shifts is unsure by about that much, and those from the blank were mostly more negative than the measured ones.", "threshold_shift_of_all_cells_V": {"mean": -2.036, "standard_error": 0.105, "cells": 127, "mean_from_the_stack_with_no_layer": -1.767}, "r2SCAN": {"vacuum_step_hafnia_less_silica_eV": 0.227, "slab_gap_eV": 3.583, "highest_filled_state_shares": {"Si": 0.0, "O": 0.77, "Hf": 0.05, "Cs": 0.01, "Pb": 0.17}, "lowest_empty_state_shares": {"Si": 0.24, "O": 0.65, "Hf": 0.01, "Cs": 0.09, "Pb": 0.0}, "threshold_shift_V": -2.139, "largest_force_left_eV_per_angstrom": 0.08, "dopants": {"Cs": {"effective_coordination_number": 6.05, "oxygen_bond_angstrom": 3.11, "share_of_its_oxygens_on_Si": 0.58, "share_of_its_oxygens_on_Hf": 0.45}, "Pb": {"effective_coordination_number": 4.53, "oxygen_bond_angstrom": 2.425, "share_of_its_oxygens_on_Si": 0.11, "share_of_its_oxygens_on_Hf": 0.89}}, "Si_O_Si_bridges": 47, "oxygens_on_one_Si": 3, "O_O_bonds": 0}, "structure_from_the_learned_potentials": {"cell_angstrom": [10.5, 10.5, 30.0], "elements": "Si Si O O O O Si Si O Si Si Si O O Si O O O O O Si Si Si O Si Si O O Si Si O Si O O O O O Si Si O O O O O O O O O O O Si O Si O O O Si O O O Si O O O O O O O O Si Si O O O O O O O O Hf Hf O Hf Hf O O Hf O O Hf Hf O O O Hf O O O O O O O Hf O O Hf Hf Hf Hf O O Hf Hf O O O Hf Hf O O O O O O Hf O O Hf Hf O O O O Hf O O Hf O O O Hf O Hf O Cs Cs O Cs O Cs Cs Pb O Cs O O Pb", "tags": "0101000101110111110101010110000011101111000110111011010110100001100110101222221122222221122112121212111111122221122122211121221212122111112211111111111111111", "positions_angstrom": [[0.085, 1.847, 6.231], [1.491, 8.638, 9.343], [5.733, 1.923, 8.894], [2.895, 4.597, 12.108], [9.48, 2.924, 5.6], [9.494, 8.159, 6.171], [8.336, 3.964, 6.227], [0.843, 8.192, 12.36], [6.788, 7.422, 5.941], [2.842, 4.564, 10.49], [7.046, 1.623, 9.778], [4.0, 9.115, 10.732], [6.843, 3.628, 5.652], [3.61, 5.978, 10.343], [3.292, 6.398, 11.964], [8.663, 3.032, 13.403], [4.823, 6.173, 12.682], [9.718, 8.042, 12.835], [8.656, 5.58, 6.122], [7.315, 6.881, 12.898], [0.212, 9.227, 6.522], [9.813, 4.272, 13.845], [4.4, 2.756, 8.499], [9.242, 5.479, 14.685], [8.275, 7.118, 6.603], [8.056, 6.796, 9.801], [0.667, 8.285, 10.685], [4.267, 8.167, 5.16], [3.259, 9.254, 5.91], [3.869, 7.798, 8.278], [1.657, 8.867, 5.799], [5.261, 3.991, 5.913], [4.814, 10.206, 11.704], [6.779, 5.963, 10.524], [1.738, 6.79, 12.606], [4.216, 2.88, 5.288], [3.586, 8.05, 11.825], [6.379, 0.082, 12.054], [6.32, 5.842, 12.123], [3.564, 3.29, 9.78], [1.594, 2.156, 5.682], [10.28, 0.24, 6.035], [2.362, 7.375, 8.706], [4.802, 8.34, 9.539], [2.646, 9.715, 9.975], [8.092, 7.309, 8.223], [8.391, 1.434, 8.949], [10.317, 4.62, 12.296], [7.305, 2.802, 10.878], [3.715, 9.208, 7.48], [7.311, 2.923, 12.495], [8.148, 8.135, 10.712], [5.203, 6.975, 5.839], [6.516, 4.321, 12.732], [8.313, 3.641, 7.807], [6.496, 1.505, 12.918], [8.189, 8.14, 12.336], [0.012, 2.103, 7.833], [9.383, 5.882, 10.065], [4.516, 6.73, 7.279], [3.172, 1.799, 5.959], [5.078, 5.465, 5.213], [3.427, 1.845, 7.57], [1.301, 4.736, 10.018], [9.784, 3.31, 10.109], [3.462, 0.288, 5.403], [4.916, 3.97, 7.525], [7.285, 9.464, 12.83], [6.972, 0.24, 10.582], [9.313, 2.744, 8.701], [10.328, 4.733, 10.694], [0.502, 9.185, 8.141], [5.489, 1.858, 19.769], [4.185, 4.192, 23.028], [1.709, 2.436, 24.785], [4.518, 5.941, 24.839], [9.767, 2.434, 24.84], [1.709, 5.939, 24.786], [5.647, 9.425, 19.942], [9.414, 6.002, 19.484], [3.075, 9.438, 23.312], [6.958, 9.44, 24.784], [5.663, 7.687, 24.414], [0.411, 4.184, 24.415], [4.185, 0.689, 23.028], [1.657, 7.689, 22.827], [0.41, 7.685, 24.414], [8.012, 9.404, 21.084], [9.808, 9.004, 17.267], [0.413, 0.684, 24.415], [8.326, 9.437, 23.312], [5.363, 3.415, 17.164], [2.972, 6.002, 21.243], [9.437, 0.686, 23.027], [4.15, 2.346, 18.151], [6.908, 7.685, 22.827], [2.438, 2.742, 17.008], [1.709, 9.437, 24.785], [3.426, 4.241, 19.164], [6.959, 5.94, 24.787], [8.564, 4.172, 19.312], [2.511, 9.423, 21.212], [6.838, 0.674, 20.6], [10.118, 2.696, 17.558], [8.122, 2.213, 21.128], [1.698, 7.564, 20.748], [2.123, 4.171, 20.699], [3.074, 5.941, 23.312], [5.66, 0.687, 24.415], [4.517, 9.438, 24.839], [6.955, 2.437, 24.784], [3.747, 6.262, 18.321], [9.26, 9.367, 19.099], [9.768, 5.935, 24.837], [1.658, 4.188, 22.829], [0.683, 5.589, 20.301], [8.324, 2.435, 23.313], [8.325, 5.936, 23.312], [4.515, 2.441, 24.84], [0.023, 0.342, 19.786], [2.767, 7.821, 19.061], [10.151, 5.666, 17.574], [9.435, 4.183, 23.028], [0.698, 2.748, 20.274], [3.075, 2.44, 23.312], [6.907, 0.687, 22.828], [4.734, 0.426, 17.267], [5.66, 4.189, 24.416], [9.454, 2.309, 19.412], [6.905, 4.189, 22.829], [8.031, 7.6, 18.991], [1.658, 0.69, 22.827], [9.436, 7.686, 23.025], [6.774, 7.651, 20.575], [8.081, 6.124, 21.15], [2.358, 5.607, 16.946], [4.243, 9.495, 18.527], [10.404, 7.966, 20.016], [4.186, 7.69, 23.026], [9.767, 9.435, 24.839], [1.789, 0.796, 20.64], [2.99, 2.384, 21.249], [0.941, 3.994, 16.77], [5.434, 6.477, 19.649], [7.092, 5.846, 16.546], [1.266, 1.386, 11.58], [1.398, 9.456, 13.123], [0.962, 0.44, 15.838], [8.089, 0.661, 18.964], [4.147, 8.819, 14.602], [7.375, 1.463, 16.211], [6.395, 4.14, 20.442], [0.506, 3.597, 14.78], [3.979, 3.745, 14.611], [4.585, 7.827, 17.325], [2.905, 0.493, 19.042], [0.196, 7.211, 16.089]]}, "structure_after_r2SCAN": {"cell_angstrom": [10.5, 10.5, 30.0], "elements": "Si Si O O O O Si Si O Si Si Si O O Si O O O O O Si Si Si O Si Si O O Si Si O Si O O O O O Si Si O O O O O O O O O O O Si O Si O O O Si O O O Si O O O O O O O O Si Si O O O O O O O O Hf Hf O Hf Hf O O Hf O O Hf Hf O O O Hf O O O O O O O Hf O O Hf Hf Hf Hf O O Hf Hf O O O Hf Hf O O O O O O Hf O O Hf Hf O O O O Hf O O Hf O O O Hf O Hf O Cs Cs O Cs O Cs Cs Pb O Cs O O Pb", "tags": "0101000101110111110101010110000011101111000110111011010110100001100110101222221122222221122112121212111111122221122122211121221212122111112211111111111111111", "positions_angstrom": [[0.085, 1.847, 6.231], [1.469, 8.62, 9.344], [5.733, 1.923, 8.894], [2.83, 4.551, 12.058], [9.48, 2.924, 5.6], [9.494, 8.159, 6.171], [8.336, 3.964, 6.227], [0.794, 8.113, 12.314], [6.788, 7.422, 5.941], [2.798, 4.519, 10.445], [7.044, 1.569, 9.735], [3.95, 9.072, 10.723], [6.843, 3.628, 5.652], [3.585, 5.916, 10.293], [3.245, 6.326, 11.92], [8.578, 2.845, 13.218], [4.771, 6.102, 12.635], [9.675, 7.965, 12.812], [8.656, 5.58, 6.122], [7.252, 6.832, 12.867], [0.212, 9.227, 6.522], [9.692, 4.018, 13.697], [4.4, 2.756, 8.499], [9.055, 5.205, 14.519], [8.275, 7.118, 6.603], [8.028, 6.76, 9.789], [0.611, 8.22, 10.644], [4.267, 8.167, 5.16], [3.259, 9.254, 5.91], [3.869, 7.798, 8.278], [1.657, 8.867, 5.799], [5.261, 3.991, 5.913], [4.776, 10.143, 11.672], [6.746, 5.924, 10.49], [1.687, 6.714, 12.535], [4.216, 2.88, 5.288], [3.535, 7.974, 11.769], [6.332, 0.016, 11.993], [6.267, 5.789, 12.086], [3.542, 3.247, 9.768], [1.594, 2.156, 5.682], [10.28, 0.24, 6.035], [2.362, 7.375, 8.706], [4.792, 8.328, 9.534], [2.605, 9.694, 9.976], [8.092, 7.309, 8.223], [8.392, 1.416, 8.906], [10.294, 4.537, 12.246], [7.251, 2.773, 10.8], [3.715, 9.208, 7.48], [7.189, 2.848, 12.404], [8.115, 8.092, 10.702], [5.203, 6.975, 5.839], [6.454, 4.262, 12.682], [8.313, 3.641, 7.807], [6.367, 1.453, 12.819], [8.145, 8.082, 12.325], [0.012, 2.103, 7.833], [9.351, 5.836, 10.036], [4.516, 6.73, 7.279], [3.172, 1.799, 5.959], [5.078, 5.465, 5.213], [3.427, 1.845, 7.57], [1.265, 4.708, 9.95], [9.767, 3.261, 10.118], [3.462, 0.288, 5.403], [4.916, 3.97, 7.525], [7.255, 9.426, 12.792], [6.956, 0.185, 10.533], [9.313, 2.744, 8.701], [10.308, 4.696, 10.658], [0.502, 9.185, 8.141], [4.969, 0.844, 19.502], [3.657, 3.184, 22.675], [1.18, 1.428, 24.432], [3.989, 4.933, 24.486], [9.239, 1.426, 24.487], [1.18, 4.931, 24.433], [5.142, 8.424, 19.701], [8.925, 5.014, 19.152], [2.546, 8.43, 22.959], [6.429, 8.432, 24.431], [5.134, 6.679, 24.061], [-0.117, 3.176, 24.062], [3.657, -0.319, 22.676], [1.129, 6.681, 22.474], [-0.118, 6.677, 24.061], [7.538, 8.411, 20.736], [9.161, 8.05, 16.905], [-0.115, -0.323, 24.062], [7.797, 8.429, 22.959], [5.003, 2.413, 16.904], [2.473, 5.021, 20.85], [8.909, -0.322, 22.674], [3.732, 1.371, 17.84], [6.379, 6.677, 22.474], [2.088, 1.815, 16.621], [1.18, 8.429, 24.432], [2.934, 3.224, 18.859], [6.431, 4.932, 24.434], [8.065, 3.19, 18.902], [2.003, 8.433, 20.857], [6.344, -0.317, 20.281], [9.727, 1.769, 17.211], [7.632, 1.236, 20.771], [1.164, 6.574, 20.412], [1.611, 3.164, 20.373], [2.546, 4.933, 22.96], [5.132, -0.32, 24.062], [3.988, 8.43, 24.486], [6.427, 1.429, 24.431], [3.306, 5.325, 18.14], [8.714, 8.391, 18.756], [9.24, 4.927, 24.484], [1.129, 3.18, 22.476], [0.149, 4.603, 20.044], [7.796, 1.427, 22.96], [7.797, 4.928, 22.959], [3.986, 1.433, 24.488], [-0.473, -0.636, 19.351], [2.251, 6.891, 18.745], [9.795, 4.745, 17.293], [8.907, 3.176, 22.676], [0.178, 1.761, 19.93], [2.546, 1.432, 22.959], [6.379, -0.321, 22.475], [4.298, -0.56, 17.035], [5.132, 3.181, 24.063], [8.961, 1.334, 19.032], [6.377, 3.181, 22.476], [7.52, 6.594, 18.672], [1.129, -0.318, 22.474], [8.908, 6.679, 22.672], [6.297, 6.662, 20.279], [7.591, 5.107, 20.812], [2.021, 4.663, 16.722], [3.739, 8.525, 18.301], [9.914, 6.984, 19.596], [3.658, 6.682, 22.673], [9.239, 8.427, 24.486], [1.26, -0.196, 20.292], [2.459, 1.374, 20.902], [0.617, 3.134, 16.571], [4.98, 5.454, 19.39], [6.688, 5.081, 16.235], [1.163, 1.339, 11.806], [1.372, 9.371, 13.055], [0.665, -0.54, 15.941], [7.568, -0.306, 18.617], [4.118, 8.466, 14.58], [7.023, 0.556, 15.903], [5.934, 3.134, 20.089], [0.31, 3.202, 14.555], [3.673, 3.271, 14.494], [4.153, 6.877, 17.109], [2.368, -0.466, 18.686], [-0.043, 6.424, 15.947]]}, "run_times": ["melt and quench of 2 cells with the learned potential PET-MAD, 64 runs (157 atoms): 2,016 to 4,639 s each on 4 vCPUs (AMD EPYC, Intel Xeon).", "r²SCAN relaxation, 127 runs (157 atoms): 111 to 1,214 s each on 16 vCPUs (AMD EPYC, Intel Xeon).", "HSE06 single point, 4 runs (157 atoms): 427 to 659 s each on 16 vCPUs (AMD EPYC)."]}